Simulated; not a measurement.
{"material": "amorphous Ni₅₇W₄₃", "family": "amorphous metals", "design": {"base": "Ni", "second": "W", "second_percent": 43, "third": null, "third_percent": 0, "fourth": null, "fourth_percent": 0}, "nominal_atomic_percent": {"Ni": 57.0, "W": 43.0}, "method": "One cell of this glass, which learned potentials quenched from the melt and DFT then relaxed. One cell's values scatter about the glass's. So fast a quench leaves more disorder than a real glass has, and the composition may really crystallise or unmix. VASP then calculated the cells in r²SCAN at one k-point, without spin. A cell counts as relaxed if no force is over 0.15 eV/Å. For the moduli, our DFT code relaxed the atoms of this cell further, to a tolerance of 0.01 eV/Å, in r²SCAN at one k-point, at VASP's volume and with spin treated as in VASP. No atom moved by more than 0.08 Å. Our DFT code then relaxed the atoms again under each of six strains, at ±1%. A cell gives no moduli if an atom then moves by over 0.15 Å. One k-point is coarse for a metal, so a finer mesh could move the moduli either way. The moduli are Voigt's averages, an upper bound. Neighbours are counted within the mean of their solid-angle shells, and their means are over the atoms. The mean bond length averages each kind of bond's median. The formation energy is from the elements' crystals and molecules, whose runs had their own cutoff and k-meshes, with no correction.", "check_against_measurements": {"summary": "Against measurements on amorphous metals, this method's mean error, and its root-mean-square error in a change, were: density 3% high and 9% (31 cases); Young's modulus 9% low and 17% (58 cases, and 2 with no value). Over amorphous materials of all sorts, they were 1% high and 2% for 50 bond lengths, and 1% high and 13% for 53 coordination numbers. No formation energy or thermal conductivity was compared. Magnetisations were compared almost only for alloys rich in Fe, Co and Ni. The spins start parallel, so a dilute alloy can keep a moment here and really be no ferromagnet, as Co₄₅Y₅₅ did, with 0.12 T. Moduli for which DFT relaxed the atoms under strain, as here, weren't compared with measurements. In those that were, a learned potential proposed how the atoms shift, which relaxes them less fully, and so gives stiffer values. So this record's method is probably further below measured moduli, on average, than that comparison shows.", "properties": {"density": {"bar": "missed, with an error in a change of 9%, against a bar of 5.5% and 80% for predicting no change", "least_change_taken_as_resolved": "10%"}, "Young's modulus": {"bar": "unchecked", "least_change_taken_as_resolved": "22%"}}}, "atoms_in_the_cell": {"Ni": 57, "W": 43}, "density_g_per_cm3": 14.496, "youngs_modulus_gpa": 155.789, "mean_coordination": 12.36, "mean_bond_length_angstrom": 2.636, "formation_energy_ev_per_atom": 0.182, "bulk_modulus_gpa": 262.704, "shear_modulus_gpa": 55.593, "failures": [], "structure_from_the_learned_potential": {"cubic_cell_side_angstrom": 10.886, "positions_angstrom": {"Ni": [[6.196, 3.892, 7.781], [8.18, 8.845, 10.75], [8.251, 5.866, 3.302], [4.527, 10.211, 9.983], [3.239, 6.737, 6.484], [9.728, 7.74, 3.852], [2.25, 9.07, 5.956], [5.972, 5.587, 2.609], [7.758, 8.085, 2.282], [0.504, 3.256, 3.784], [6.187, 0.846, 1.627], [9.736, 0.653, 7.878], [2.148, 7.219, 8.785], [4.632, 5.939, 4.614], [7.38, 1.563, 8.3], [10.424, 5.427, 3.925], [1.49, 3.015, 5.889], [0.904, 6.989, 2.826], [5.947, 10.382, 7.793], [2.382, 0.365, 10.868], [0.722, 7.165, 0.114], [8.809, 2.858, 9.724], [2.79, 0.061, 8.576], [4.888, 1.247, 3.601], [0.595, 0.357, 9.348], [9.876, 6.126, 1.571], [1.979, 9.18, 10.146], [9.139, 3.343, 4.373], [7.278, 8.824, 6.468], [4.988, 5.209, 0.281], [1.52, 1.207, 4.332], [8.376, 2.805, 6.606], [8.108, 2.116, 1.087], [6.056, 10.541, 5.271], [6.799, 7.464, 4.408], [3.992, 10.715, 6.512], [10.121, 8.48, 1.529], [2.818, 7.687, 4.09], [8.363, 7.579, 8.238], [8.003, 0.31, 6.35], [0.222, 10.523, 0.953], [5.426, 3.475, 4.333], [6.747, 5.766, 9.447], [9.646, 3.76, 2.043], [7.43, 3.709, 2.97], [1.045, 9.149, 7.957], [4.05, 3.714, 9.319], [8.162, 9.911, 8.518], [9.199, 0.309, 10.298], [8.964, 6.642, 10.333], [3.304, 3.583, 1.051], [6.155, 9.856, 3.132], [4.36, 1.667, 0.071], [6.538, 7.011, 0.574], [3.588, 1.868, 5.55], [2.619, 2.331, 7.764], [6.066, 9.301, 0.794]], "W": [[9.951, 9.269, 6.533], [7.195, 4.721, 5.362], [6.152, 6.57, 6.931], [8.506, 9.77, 4.289], [1.064, 4.571, 1.799], [10.584, 4.639, 10.311], [0.639, 7.226, 5.791], [10.118, 1.269, 2.897], [8.791, 6.772, 5.912], [4.791, 1.536, 8.48], [4.767, 8.474, 5.455], [6.186, 8.287, 9.274], [10.707, 6.554, 8.312], [10.617, 2.07, 0.36], [4.048, 4.197, 6.476], [10.101, 1.308, 5.484], [1.795, 4.842, 7.775], [7.755, 4.814, 0.748], [5.458, 3.161, 1.849], [2.428, 5.405, 10.451], [2.07, 8.856, 1.832], [6.004, 1.887, 6.156], [3.064, 3.297, 3.622], [3.247, 5.95, 2.2], [0.434, 9.766, 3.836], [6.369, 3.124, 10.179], [10.36, 4.503, 6.184], [10.332, 8.975, 9.729], [4.086, 10.509, 1.584], [1.988, 1.518, 1.985], [7.504, 1.374, 3.838], [3.21, 10.33, 4.036], [3.884, 8.732, 8.026], [10.872, 2.791, 8.151], [1.99, 5.301, 4.717], [4.916, 7.87, 2.586], [4.382, 6.012, 8.703], [8.431, 10.454, 1.746], [1.352, 0.426, 6.664], [8.578, 4.917, 8.128], [6.76, 0.325, 10.234], [1.905, 2.725, 10.097], [3.9, 7.776, 0.054]]}}, "structure_relaxed_by_dft": {"cubic_cell_side_angstrom": 10.882, "positions_angstrom": {"Ni": [[6.154, 3.905, 7.806], [8.215, 8.893, 10.722], [8.248, 5.86, 3.293], [4.559, 10.234, 9.929], [3.232, 6.713, 6.489], [9.773, 7.704, 3.863], [2.272, 9.06, 5.949], [5.981, 5.563, 2.674], [7.785, 8.068, 2.266], [0.523, 3.215, 3.785], [6.127, 0.842, 1.653], [9.822, 0.511, 7.81], [2.104, 7.247, 8.749], [4.635, 5.883, 4.645], [7.454, 1.625, 8.342], [10.391, 5.362, 3.916], [1.423, 2.976, 5.945], [0.935, 6.88, 2.842], [5.936, 10.388, 7.792], [2.465, 0.524, 10.705], [0.563, 7.242, 0.033], [8.779, 2.955, 9.836], [2.836, 0.003, 8.47], [4.834, 1.214, 3.659], [0.676, 0.481, 9.293], [9.884, 6.178, 1.579], [2.002, 9.243, 10.186], [9.157, 3.267, 4.343], [7.247, 8.8, 6.462], [4.993, 5.21, 0.281], [1.57, 1.188, 4.292], [8.39, 2.762, 6.565], [8.068, 2.119, 1.154], [6.117, 10.488, 5.257], [6.829, 7.488, 4.398], [4.045, 10.693, 6.395], [10.175, 8.576, 1.652], [2.803, 7.607, 4.103], [8.39, 7.6, 8.201], [8.012, 0.278, 6.376], [0.309, 10.527, 0.829], [5.434, 3.441, 4.409], [6.695, 5.81, 9.454], [9.628, 3.789, 2.068], [7.415, 3.698, 3.009], [1.065, 9.199, 7.954], [4.008, 3.713, 9.352], [8.151, 9.928, 8.514], [9.223, 0.419, 10.201], [8.874, 6.686, 10.349], [3.316, 3.605, 0.971], [6.12, 9.851, 3.123], [4.418, 1.684, 0.108], [6.514, 7.011, 0.62], [3.532, 1.878, 5.602], [2.541, 2.326, 7.85], [6.104, 9.316, 0.803]], "W": [[9.982, 9.194, 6.447], [7.211, 4.726, 5.382], [6.183, 6.562, 6.95], [8.556, 9.775, 4.226], [1.096, 4.526, 1.803], [10.514, 4.725, 10.36], [0.683, 7.176, 5.83], [10.158, 1.227, 2.871], [8.793, 6.742, 5.894], [4.787, 1.578, 8.459], [4.763, 8.431, 5.403], [6.206, 8.29, 9.297], [10.639, 6.531, 8.317], [10.583, 2.088, 0.431], [3.988, 4.163, 6.504], [10.078, 1.202, 5.421], [1.763, 4.847, 7.794], [7.76, 4.827, 0.763], [5.423, 3.17, 1.912], [2.454, 5.558, 10.505], [2.063, 8.73, 1.843], [6.016, 1.833, 6.189], [3.086, 3.304, 3.612], [3.294, 5.889, 2.223], [0.498, 9.726, 3.925], [6.348, 3.145, 10.203], [10.287, 4.482, 6.185], [10.33, 9.071, 9.647], [4.018, 10.443, 1.498], [2.048, 1.546, 1.926], [7.483, 1.329, 3.835], [3.205, 10.224, 3.941], [3.957, 8.689, 7.983], [10.757, 2.772, 8.143], [1.972, 5.245, 4.765], [4.907, 7.85, 2.584], [4.345, 6.001, 8.689], [8.362, 10.478, 1.713], [1.353, 0.446, 6.64], [8.534, 4.9, 8.188], [6.782, 0.326, 10.234], [1.767, 2.921, 10.126], [3.932, 7.827, 0.046]]}}, "run_times": ["tight r²SCAN relaxation in our DFT code, 5 runs (100 atoms): 60 to 97 s each on 16 vCPUs (AMD EPYC, Intel Xeon).", "r²SCAN relaxations in our DFT code at a strain of each sign, 29 runs (100 atoms): 58 to 234 s each on 16 vCPUs (AMD EPYC, Intel Xeon)."]}